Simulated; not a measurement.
{"step": "Si3H8* → SiH3SiHSiH3* + H*", "covered_by": "Cl*, 8 in the cell, or 6.9 a nm²", "face": "NiSi(111)", "about": "Part of a network of reactions for the thermal atomic layer deposition of NiSi on itself. The slab was cut from the crystal at rev-vdW-DF2's lattice (a = 5.156, b = 3.364, c = 5.600 Å), and is 8.2 Å thick, with its lowest 57% of atoms held and Ni and Si outermost. In rev-vdW-DF2 it had the lowest surface energy, by only 1 to 3%, of 39 endings of 9 low-index faces that aren't polar, each in its smallest cell, at chemical potentials midway between those of the film's equilibria with its two neighbouring solids. In rev-vdW-DF2's tests of this slab with Cl, CO and an adatom, a finer k-mesh than the energies' moved an energy of adsorption by up to 0.01 eV (0.8%), a wider cell (where the site was the same) by 0.009 eV (0.7%), and more held layers by 0.03 eV (2.3%), where the percentages are of those energies' mean size.", "method": "Plane-wave PAW DFT in our DFT code. rev-vdW-DF2 made the structures and vibrations, from starts that learned potentials proposed, and r²SCAN+rVV10, optB88-vdW and RPBE are single points on those structures. optB88-vdW is close kin to rev-vdW-DF2, so their agreement shows little. RPBE has no dispersion, so it binds large fragments too weakly, to the slab and to each other. A star marks what is adsorbed. Energies are electronic, with no zero-point energy unless they say so. PET-MAD ran with D3 dispersion. The slab is Ni42Si48, with its lowest 51 atoms held, in a cell of 1.16 nm² by 27.5 Å, with a dipole correction. Its k-mesh is 2×2 shifted for structures and 3×3 shifted for energies, which are extrapolated from a Gaussian smearing of 0.2 eV. Each energy had a search for lower electronic states. rev-vdW-DF2's also tested for a magnet, and the other methods have spin only where it found one. In a bond or a structure the slab's atoms are marked (s) and the layer's (l), and z is from the slab's highest atom under the layer alone. Atoms count as bonded within 1.22 times the sum of their covalent radii plus 0.1 Å, and hollows of different stacking aren't told apart. Wavenumbers are with the slab held still, so by the reduced mass the stretch of a bond to one of its atoms is too low, by up to about half where that atom is much the lighter. The layer is held still too, so the stretch of a heavy atom's bond to one of its light atoms can be several times too low. The layer's copies are spectators, and whatever the equation names is added to them. Every structure has that same count, which stay whole on the slab but are arranged anew, and its energy is taken against the layer alone, as its own search arranged it, which needn't be the lowest way. What is added can squeeze the spectators into the rest of a small cell, which can cost more than on a wide face at this coverage. Only a metal atom that is added, bare or in a complex, may bond to spectators, and not if one of its ligands is their like. Any other bond to one counts as another species, and so as another step. Whether such a layer would form, or last at a process's temperature, isn't tested here. Each reactant and product is at its lowest found, in a cell of its own with the whole layer. But Si3H8* was sought by landing the free molecule, so a lower form may lie behind a barrier. A path may pass through such a form, and the values still count from the given one.", "the_layer_alone_in_rev-vdW-DF2": {"copies_by_their_bonds": {"Cl to 1 Si": 6, "Cl to 1 Ni and 1 Si": 2}}, "search": "The learned potential PET-MAD began 18 scans and 40 guesses with the bonds half made, tried tops in 112 further arrangements of the spectators, and refined the lowest. DFT tried 1 of its lowest paths, and a lower one may exist. Moves between sites, of the spectators too, are taken to be faster than the step.", "known_errors": ["Against 15 barriers of small molecules on Ru, Rh, Ir and NiAl, derived from measurements (three are those of functionals that match molecular beams, one of them RPBE), the mean absolute error was 0.41 eV (46% of the mean size) in rev-vdW-DF2, 0.50 (55%) in r²SCAN+rVV10, 0.35 (39%) in optB88-vdW and 0.16 (18%) in RPBE. On average rev-vdW-DF2 put the 7 from the gas 0.56 eV (77%) too low, the 5 splittings on the surface 0.29 eV (31%) too low and the 3 recombinations 0.28 eV (22%) too high. In rev-vdW-DF2, 29 differences between them of over 0.2 eV (0.87 on average) were 58% off, and 86% had the right sign. So rev-vdW-DF2 missed our pass mark (0.2 eV and 25%, with differences under 50% off and 85% right in sign). RPBE met it. Trends between faces are barely tested. No measured case had a halogen, a precursor or a large ligand, or was on Mo or a silicide.", "That check is of clean faces. Among spectators only two values were checked, water's binding among O on Ru and CO's barrier to burning among O on Rh (with 0.44 of a layer, against the measured 0.5), and the mean absolute error was 0.18 eV (20% of the mean size) in rev-vdW-DF2, 0.33 (37%) in r²SCAN+rVV10, 0.18 (21%) in optB88-vdW and 0.27 (30%) in RPBE. These are too few for a pass.", "A lower arrangement may exist. A fragment that is no step's reactant has seldom had such a start.", "Of 161 random states and tops on covered faces, a search twice as long from another seed found one lower by over 0.1 eV for 29 (18%), by 1.12 eV at most, and only a higher one for 25. It found one for 1 of the 2 that had none.", "In 14 random cases with no spin in the narrower cells, VASP's r²SCAN+rVV10 gave the saddles' heights over their two ends within 0.008 eV of this program's on average (1.0% of their mean size), and 0.04 eV at worst."], "outcome": "In DFT a rough band between a minimum of the reactants and one of the products showed no saddle above both, so the top is the highest minimum on it.", "top_above_the_reactants_eV": {"covered": {"r²SCAN+rVV10": 0.93, "optB88-vdW": 0.98, "RPBE": 1.3}}, "top_above_the_free_molecule_eV": {"covered": {"r²SCAN+rVV10": 0.3, "optB88-vdW": 0.37, "RPBE": 1.95, "signs": "agree"}}, "top_above_the_products_eV": {"covered": {"r²SCAN+rVV10": 1.12, "optB88-vdW": 0.97}}, "reaction_energy_eV": {"covered": {"rev-vdW-DF2": -0.04, "r²SCAN+rVV10": -0.19, "optB88-vdW": 0.02, "RPBE": 0.44, "range": "0.63 eV, 365% of their mean size (0.21 eV without RPBE)", "signs": "differ, but only by RPBE's"}, "clean": {"rev-vdW-DF2": -1.34, "r²SCAN+rVV10": -1.53, "optB88-vdW": -1.34, "RPBE": -1.32}}, "rates": {"about": "By transition-state theory, at kT/h over the highest in free energy of the top and the two sides, with no tunnelling, diffusion or count of equivalent paths. Where two fragments meet, a constant is per site, and is to be multiplied by both coverages. The adsorbate's atoms vibrate harmonically on a rigid slab, with imaginary modes and those under 50 cm⁻¹ raised to that, which understates the entropy of what is loosely bound. They leave out the layer's own vibrations and the entropy of its arrangements.", "°C": [200, 300, 400], "forward": {"rev-vdW-DF2_zero_point_change_to_the_top_eV": -0.06, "rev-vdW-DF2_prefactor_over_the_top_at_300_°C_per_s": "1.2e+12", "log10_rate_constant_per_s": {"rev-vdW-DF2": [3.3, 4.9, 6.0], "r²SCAN+rVV10": [2.8, 4.5, 5.6], "optB88-vdW": [2.2, 4.0, 5.2], "RPBE": [-1.3, 1.1, 2.8], "range": [4.6, 3.8, 3.2], "range_without_RPBE": [1.1, 0.9, 0.8]}}, "backward": {"rev-vdW-DF2_zero_point_change_to_the_top_eV": -0.06, "rev-vdW-DF2_prefactor_over_the_top_at_300_°C_per_s": "1.1e+13", "log10_rate_constant_per_s": {"rev-vdW-DF2": [3.8, 5.5, 6.7], "r²SCAN+rVV10": [1.7, 3.7, 5.2], "optB88-vdW": [3.3, 5.0, 6.3], "RPBE": [4.3, 5.9, 7.1], "range": [2.6, 2.2, 1.9], "range_without_RPBE": [2.1, 1.8, 1.5]}}, "from_the_gas": {"about": "Of an ideal gas that is trapped at every collision, and then either leaves or takes this step, on 15 sites a nm². It assumes a free way to where the path begins, which may be a ready hole in the layer, so the real chance may be orders of magnitude lower.", "collisions_per_site_and_s_at_10_Pa": [8400.0, 7600.0, 7000.0], "log10_chance_per_collision_if_the_way_in_is_free": {"rev-vdW-DF2": [-9.4, -8.6, -8.1], "r²SCAN+rVV10": [-9.3, -8.5, -8.0], "optB88-vdW": [-10.0, -9.2, -8.5], "RPBE": [-26.8, -23.0, -20.3], "range": [17.5, 14.5, 12.3], "range_without_RPBE": [0.7, 0.7, 0.5]}}}, "in_rev-vdW-DF2": {"apart": {"Si3H8*": "Si to 1 Ni; H to 1 Ni", "H*": "H to 1 Si", "SiH3SiHSiH3*": "Si to 1 Ni and 1 Si; H to 1 Ni"}, "along_the_path": {"before": {"eV_against_the_top_on_the_structures_mesh": -0.79, "parting_Si5–H7_Å": 1.57, "bonded": "H to 1 Ni"}, "top": {"eV_against_the_top_on_the_structures_mesh": 0.0, "parting_Si5–H7_Å": 2.27, "bonded": "Si to 1 Ni; H to 2 Ni and 1 Si; H to 1 Si"}, "after": {"eV_against_the_top_on_the_structures_mesh": 0.0, "parting_Si5–H7_Å": 2.27, "bonded": "Si to 1 Ni; H to 2 Ni and 1 Si; H to 1 Si"}}, "at_the_top": {"bonds_to_the_slab_Å": {"Si5–Ni(s)": [2.4], "H7–Ni(s)": [1.62, 1.74], "H7–Si(s)": [1.88], "H9–Si(s)": [1.88]}, "own_bonds_Å": {"Si1–H2": 1.49, "Si1–H3": 1.5, "Si1–H4": 1.49, "Si1–Si5": 2.35, "Si5–H6": 1.51, "Si5–Si8": 2.33, "Si8–H9": 1.57, "Si8–H10": 1.49, "Si8–H11": 1.49}, "bader_charge_e": -0.07, "bader_charges_e": {"Si1": 2.01, "Si5": 0.79, "Si8": 1.82}, "work_function_eV": {"the_layer_alone": 5.57, "with_it": 5.29}, "wavenumbers_cm-1": "56 84 107 127 148 167 200 219 339 404 425 460 504 528 594 641 682 687 718 783 840 883 912 917 921 1323 1659 2086 2097 2166 2168 2181 2190", "to_the_nearest_spectators_Å": ["H6–Cl(l) 2.66", "Si8–Cl(l) 3.08", "H4–Cl(l) 3.14"], "structure_Å": "Si1 0.00 0.00 4.20; H2 -0.98 1.11 4.37; H3 1.02 0.10 5.30; H4 -0.67 -1.33 4.32; Si5 1.38 0.21 2.31; H6 2.21 -1.04 2.40; H7 0.27 -0.82 0.62; Si8 2.98 1.84 2.82; H9 3.43 1.98 1.32; H10 2.56 3.21 3.22; H11 4.05 1.35 3.72; Ni(s) 0.94 0.50 -0.04; Ni(s) 0.41 -2.00 -0.65; Si(s) -1.35 -0.25 -0.14; Si(s) 2.81 1.98 -0.45; Cl(l) 3.62 -3.20 1.76; Cl(l) 5.71 3.01 2.02; Cl(l) -1.30 -3.42 2.06"}}, "notes": ["On the clean face's lowest proposed path DFT found no saddle, as it only falls towards the products, so there is no top to compare.", "Si3H8* is bound differently on the clean face (no bond to the slab), so the two faces' values are of unlike states.", "In RPBE the reactant lies above the free molecule at this structure, so barriers and rates from that state mean little there."], "doubts": ["Some of these results are doubtful; see the notes after them."], "notes_on_the_results": {"doubts": ["In rev-vdW-DF2 1 of 6 starts of Si3H8* didn't stay as they were. The lowest of those became SiH3SiH2SiH2* + H*, 0.70 eV above the given state, which may be short-lived.", "In rev-vdW-DF2 3 of 5 starts of Si3H8* on the clean face didn't stay as they were. The lowest of those became SiH3SiH2SiH2* + H*, 0.87 eV below the given state, which may be short-lived."]}, "run_times": ["a search for a fragment's layers with the learned potential PET-MAD (106 atoms): 2,197 s on 16 vCPUs (AMD EPYC).", "anneals by molecular dynamics, and relaxations with a learned potential, and not DFT (98 atoms): 112 s on one shared H100.", "relaxations with a learned potential, and not DFT (98 atoms): 1 s on one shared H100.", "rev-vdW-DF2 relaxation of a slab in our DFT code, 5 runs (98 atoms): 70 to 90 s each on 16 vCPUs (AMD EPYC).", "rev-vdW-DF2 single point on a slab in our DFT code, with a search for lower electronic states, 4 runs (98 to 109 atoms): 77 to 470 s each on 16 vCPUs (AMD EPYC, Intel Xeon).", "a search for a fragment's poses with the learned potential PET-MAD (101 atoms): 1,032 s on 16 vCPUs (AMD EPYC).", "a search for a step's saddles with the learned potential PET-MAD, 2 runs (101 to 109 atoms): 1,921 to 2,473 s each on 16 vCPUs (AMD EPYC, Intel Xeon).", "a search for a fragment's poses among spectators with the learned potential PET-MAD (109 atoms): 957 s on 16 vCPUs (AMD EPYC).", "rev-vdW-DF2 search for a saddle and its ends in our DFT code, with the learned potential PET-MAD choosing the steps (109 atoms): 2,102 s on 16 vCPUs (AMD EPYC).", "r²SCAN+rVV10 single point on a slab in our DFT code, with a search for lower electronic states, 2 runs (98 to 109 atoms): 129 to 146 s each on 16 vCPUs (AMD EPYC).", "optB88-vdW single point on a slab in our DFT code, with a search for lower electronic states, 2 runs (98 to 109 atoms): 55 to 130 s each on 16 vCPUs (AMD EPYC, Intel Xeon).", "RPBE single point on a slab in our DFT code, with a search for lower electronic states, 2 runs (98 to 109 atoms): 39 to 84 s each on 16 vCPUs (AMD EPYC, Intel Xeon).", "rev-vdW-DF2 force constants of an adsorbate by finite differences in our DFT code, 2 runs (109 atoms): 464 to 1,481 s each on 16 vCPUs (AMD EPYC, Intel Xeon)."]}